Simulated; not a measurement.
{"formula": "KYGeS4", "space_group": "P2_1", "property": "Seebeck coefficient against doping and temperature", "of": {"carriers": "electrons"}, "method": {"name": "Boltzmann equation at a constant relaxation time, on HSE06's bands with spin–orbit coupling, as our own script fitted them to its levels and r²SCAN's", "program": "The DFT code and BoltzTraP2 26.3.1", "known_error": "In our only tests with gaps over 1 eV in r²SCAN, on three oxides and TiCoSb, whose gaps reach 2.2 eV, it fell short of all 14 measured coefficients, typically by a third. Our checks add no k-points between the lines that a note describes, so a value can occasionally be off by several times what they show, above all where many bands cross near an edge, as in a supercell."}, "notes": ["Each mass is that of one parabolic band with as many electrons and the same conductivity or Seebeck coefficient.", "While one sign of carrier conducts, the coefficient depends on how the relaxation time changes with energy, and not on its length. The second set of values has scattering in proportion to the density of states, which in doped crystals missed measurements by more, nearly always falling short, and sometimes had the wrong sign.", "The highest power factor is sought among the dopings of 10¹⁷ to 10²¹ per cm³ that give the coefficient the carriers' own sign, and leave the Fermi level within 0.5 eV of the gap.", "Doping only moves the Fermi level in the static crystal's bands, which is crude at 10²¹ per cm³. Phonon drag and polarons are left out, and whether the crystal can be so doped or so heated isn't calculated.", "The remaining notes are on the crystal's structure and ground state.", "The gap in r²SCAN+rVV10 is typically 20 to 30% too narrow, by our tests."], "caution": "Some of these results are doubtful; see the notes after them.", "structure": {"cell": {"a": 6.462, "b": 6.639, "c": 8.515, "beta": 107.81}, "sites": [["K", "2a", 0.2393, 0, 0.4375], ["Y", "2a", 0.2698, 0.0158, 0.9476], ["Ge", "2a", 0.2782, 0.4812, 0.1777], ["S", "2a", 0.0667, 0.4173, 0.9247], ["S", "2a", 0.0764, 0.4787, 0.3411], ["S", "2a", 0.4717, 0.7417, 0.7773], ["S", "2a", 0.4859, 0.752, 0.2057]], "relaxed_in": "r²SCAN+rVV10", "starting_structure": "a calculated one from the Materials Project"}, "values": {"net_doping_per_cm3": [1e+18, 1e+19, 1e+20, 1e+21], "seebeck_coefficient_microvolt_per_K": {"300 K": [-595, -397, -209, -62], "600 K": [-679, -481, -285, -98], "900 K": [-716, -518, -320, -126]}, "seebeck_coefficient_with_scattering_by_density_of_states_microvolt_per_K": {"300 K": [-544, -346, -156, -73], "600 K": [-647, -449, -257, -104], "900 K": [-700, -502, -306, -124]}, "seebeck_coefficient_by_axis_microvolt_per_K": {"best conducting": {"300 K": [-609, -412, -224, -68], "600 K": [-692, -493, -297, -103], "900 K": [-723, -525, -327, -127]}, "second": {"300 K": [-545, -346, null, null], "600 K": [null, null, null, null], "900 K": [null, null, null, null]}, "third": {"300 K": [null, null, null, null], "600 K": [null, null, null, null], "900 K": [null, null, null, null]}}, "conductivity_over_relaxation_time_1e18_per_ohm_m_s": {"300 K": [0.022, 0.22, 2.1, 15], "600 K": [0.017, 0.17, 1.7, 14], "900 K": [0.015, 0.15, 1.5, 13]}, "conductivity_over_relaxation_time_by_axis_1e18_per_ohm_m_s": {"best conducting": {"300 K": [0.051, 0.51, 5.0, 42], "600 K": [0.045, 0.45, 4.4, 39], "900 K": [0.041, 0.41, 4.0, 36]}, "second": {"300 K": [0.014, 0.14, 1.2, null], "600 K": [null, null, null, null], "900 K": [null, null, null, null]}, "third": {"300 K": [null, null, null, null], "600 K": [null, null, null, null], "900 K": [null, null, null, null]}}, "fermi_level_above_the_conduction_band_bottom_eV": {"300 K": [-0.12, -0.06, 0.01, 0.12], "600 K": [-0.29, -0.18, -0.05, 0.12], "900 K": [-0.49, -0.31, -0.13, 0.1]}, "conductivity_mass_in_electron_masses": {"300 K": [1.3, 1.3, 1.4, 1.9], "600 K": [1.6, 1.6, 1.7, 2.1], "900 K": [1.9, 1.9, 1.9, 2.2]}, "seebeck_mass_in_electron_masses": {"300 K": [2.2, 2.2, 2.2, 2.1], "600 K": [2.1, 2.1, 2.1, 1.8], "900 K": [1.9, 1.9, 1.9, 1.6]}, "highest_power_factor_over_relaxation_time_1e10_W_per_m_K2_s": {"300 K": 10, "600 K": 18, "900 K": 23}, "doping_at_that_power_factor_per_cm3": {"300 K": 3e+20, "600 K": 4e+20, "900 K": 5e+20}, "seebeck_coefficient_at_that_power_factor_microvolt_per_K": {"300 K": -141, "600 K": -175, "900 K": -183}, "gap_of_these_bands_eV": 3.45}, "ground_state": {"method": "r²SCAN+rVV10", "program": "dft", "energy_above_hull_meV_per_atom": 0, "magnetic_order": "none"}, "notes_on_the_results": {"notes": ["The bands are r²SCAN's, corrected by a fit to HSE06's own levels at 36 k-points. Near the edges the fit misses a point that is left out of it by about 3 meV, on average.", "The bands have a gap of 3.45 eV, against a gap of 2.81 eV in r²SCAN with spin–orbit coupling.", "Within 0.3 eV of their bottom, the conduction bands have minima at the zone-boundary point k = (0.5, 0, 0) (one valley). Here k is in the reciprocal axes of the conventional cell. Valleys with a barrier of under 15 meV between them count as one. Where two bands cross, the interpolation can make the crossing look like a valley.", "The sums count the calculated bands' states within 1.2 eV of the band edges, with BoltzTraP2's limit on the Fermi function's argument (fd._FD_XMAX) set to 60. For the second set, our script finds the mean squared velocity at each energy in bins of 0.005 meV, on up to eight randomly shifted k-meshes.", "BoltzTraP2 interpolated the bands from 2,362 k-points that symmetry leaves distinct, and misses further points near the edges by about 1 meV. The crystal's lattice planes lie up to 8.1 Å apart, so each k-point near a band edge was put on a line of 16 across the zone, at right angles to those planes. As a check, the sums were repeated with lines of half as many, and with a Fourier series that is smoother from one line to the next, each time with other random shifts. That changes the given tables of Seebeck coefficients and conductivities by 5% or less, with a coefficient's size taken as at least 86 μV/K and at most 500. Any that it changes by over 5%, or doesn't give, is null, as is an axis's coefficient wherever its conductivity is. So is any mass or power factor that rests on one, or itself changes by over 10%, or whose best doping isn't settled. The values along an axis are null wherever it conducts under 2% as well as the best, since the fit's errors of a few meV can exceed the bands' own dispersion along it.", "The values without an axis are for grains of all orientations side by side. In so low a symmetry the axes are the conductivity's principal ones, which are found anew at each doping and temperature. It can conduct under 5% as well along the second and along the third as it does at best, so the coefficient there is of little use."]}, "run_times": {"this_property": ["r²SCAN single point (14 atoms, 30 k-points): 14 s on 4 vCPUs (AMD EPYC).", "r²SCAN single point (14 atoms, 120 k-points): 9 s on 16 vCPUs (AMD EPYC).", "r²SCAN single point with band energies (14 atoms, 30 k-points, bands at 75 k-points): 16 s on 16 vCPUs (AMD EPYC).", "r²SCAN single point with band energies (14 atoms, 30 k-points, bands at 20 k-points): 19 s on 4 vCPUs (AMD EPYC).", "r²SCAN+SOC single point with band energies, 9 runs (14 atoms, 30 k-points): from 14 s (bands at 4 k-points) to 64 s (bands at 86 k-points) on 16 vCPUs (AMD EPYC), summing to 5.8 min.", "Gaussian-process model of a hybrid's correction to the bands, 3 runs: 4 to 5 s each on 4 vCPUs (Intel Xeon), summing to 13 s.", "HSE06+SOC single point with band energies, 2 runs (14 atoms, 12 k-points, light settings): 3.3 min (bands at 12 k-points) and 4.4 min (bands at 18 k-points) on 16 vCPUs (AMD EPYC).", "r²SCAN+SOC single point with band energies, 17 runs (14 atoms, 30 k-points): from 84 s to 5.6 min (both of those: bands at 116 k-points) on 16 vCPUs (Intel Xeon), summing to 51 min.", "BoltzTraP2, band interpolation and Boltzmann transport, 3 runs (14 atoms, 28 bands): from 54 s (1,186 irreducible k-points) to 80 s (2,362 irreducible k-points) on 4 vCPUs (Intel Xeon), summing to 3.4 min.", "BoltzTraP2, band interpolation and search for valleys (14 atoms, 28 bands, 391 irreducible k-points): 3 s on 4 vCPUs (Intel Xeon).", "Together these used 18 vCPU-hours."]}}